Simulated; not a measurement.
{"formula": "Sr2Cu2HfS5", "space_group": "C2/m", "property": "effective masses", "method": {"name": "r²SCAN without spin–orbit coupling or phonons, as the bare bands' conductivity masses, averaged over each edge's carriers at 300 K", "program": "The DFT code and BoltzTraP2 26.3.1"}, "notes": ["A carrier's mass is the harmonic mean over directions.", "The distance to the next band is the least at one k-point, among the states within 0.1 eV of the edge.", "Coordinates of k are in the reciprocal axes of the conventional cell.", "The remaining notes are on the crystal's structure and ground state.", "r²SCAN puts Cu's and Ag's filled d levels too high, so such a compound's gap is typically 0.6 to 1.1 eV too narrow, and can close."], "caution": "Some of these results are doubtful; see the notes after them.", "values": {"electron_mass_mₑ": 0.52, "electron_masses_by_direction_mₑ": {"along b": 0.27, "at 10° from [10−1]": 0.56, "at 12° from [101]": 2.9}, "electron_density_of_states_mass_mₑ": 0.7, "effective_density_of_conduction_states_at_300_K_per_cm3": 1.5e+19, "conduction_bottom_at": "zone-boundary point k = (1, 0, 0)", "distance_to_the_next_conduction_band_eV": 1.54, "hole_mass_mₑ": 0.83, "hole_masses_by_direction_mₑ": {"along b": 0.42, "at 8° from c": 1.3, "at 8° from the normal to the bc plane": 2.0}, "hole_density_of_states_mass_mₑ": 0.95, "effective_density_of_valence_states_at_300_K_per_cm3": 2.3e+19, "valence_top_at": "Γ", "distance_to_the_next_valence_band_eV": 0.09}, "structure": {"cell": {"a": 13.05, "b": 3.863, "c": 9.147, "beta": 116.62}, "sites": [["Sr", "4i", 0.1737, 0, 0.7039], ["Cu", "4i", 0.4434, 0, 0.7055], ["Hf", "2a", 0, 0, 0], ["S", "2d", 0, 0.5, 0.5], ["S", "4i", 0.1532, 0, 0.2974], ["S", "4i", 0.3863, 0, 0.0558]], "relaxed_in": "r²SCAN", "starting_structure": "a calculated one, made by putting other elements into a structure from the Materials Project or the Crystallography Open Database and relaxing it with the learned potential PET-OMat"}, "ground_state": {"method": "r²SCAN", "program": "dft", "energy_above_hull_meV_per_atom": 0, "magnetic_order": "none"}, "notes_on_the_results": {"notes": ["The gap of these bands, 0.40 eV, is well under HSE06's with spin–orbit coupling, 1.06, so a light band's mass is probably too light."], "on_the_method": {"known_error": "These bands' gap is far from HSE06's, which our tests don't cover, and a light band's mass can then be off by a factor of two or more."}}, "run_times": {"this_property": ["r²SCAN single point with band energies, 5 runs (10 atoms, 108 k-points): from 9 s (bands at 85 k-points) to 15 s (bands at 235 k-points) on 16 vCPUs (AMD EPYC), summing to 55 s.", "BoltzTraP2, band interpolation and Boltzmann transport (10 atoms, 4 bands, 540 irreducible k-points): 9 s on 4 vCPUs (AMD EPYC).", "Together these used 15 vCPU-minutes."]}}